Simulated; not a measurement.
{"formula": "La6AlGe2", "space_group": "Immm", "property": "relaxed structure and formation energy", "method": {"name": "r²SCAN", "program": "dft", "known_error": "On alloys and other crystals with few anions or none in our tests, it missed measured formation enthalpies by 0.05 eV per atom and volumes by 1.5% on average. Its competing phases and elements may have used any of our builds. Put on one zero, their energies agreed within 0.13 meV per atom in nine of ten, but about one magnetic run in fifty ended in another state."}, "notes": ["A learned potential took the relaxation's first steps, and DFT finished it. No distortion of lower symmetry was looked for, except any that an order of spins or orbitals brings, so the crystal may be unstable against one.", "The hull is built from a list of measured and predicted phases of these elements, in the same method. Most of those were relaxed by a learned potential and then loosely by DFT, which in a few left the potential's cell as it was.", "The states at the Fermi level are averaged over about 0.1 eV.", "A label such as La1 counts that element's sites, in the structure's order.", "The formation energy is relative to double hcp La, fcc Al and diamond Ge.", "Our list of phases has no other structure of this formula, so none was compared."], "caution": "Some of these results are doubtful; see the notes after them.", "values": {"formation_energy_eV_per_atom": -0.563, "energy_above_hull_meV_per_atom": 59, "cohesive_energy_eV_per_atom": 4.44, "band_gap_eV": 0.0, "states_at_fermi_level_per_eV_per_atom": 0.62, "unenhanced_sommerfeld_coefficient_mJ_per_K2_per_mol_of_atoms": 1.47, "density_g_per_cm3": 5.94, "volume_Å3_per_atom": 31.24, "magnetic_order": "ferromagnetic", "kind_of_order_is_decided_in_this_method": false, "net_moment_μB_per_formula_unit": 0.56, "dimensions_of_bonding": 3, "is_polar": false, "nearest_neighbours_Å": {"Ge–Ge": 2.49, "La–Ge": 3.08, "La–Al": 3.28}, "neighbours": {"La1": "2 Ge at 3.19 and 3.48 Å, 2 Al at 3.35 and 3.40 Å and 8 La at 3.67 to 3.92 Å", "La2": "3 Ge (1 at 3.08 and 2 at 3.16 Å), 1 Al at 3.44 Å and 9 La at 3.65 to 3.97 Å", "La3": "3 Ge (2 at 3.22 and 1 at 3.31 Å), 2 Al at 3.28 and 4.12 Å and 9 La at 3.73 to 3.97 Å", "Al1": "8 La (4 at 3.28 and 4 at 3.40 Å)", "Al2": "12 La (4 at 3.35, 4 at 3.44 and 4 at 4.12 Å) [distorted icosahedron]", "Ge1": "1 Ge at 2.98 Å and 8 La (4 at 3.16, 2 at 3.19 and 2 at 3.31 Å)", "Ge2": "1 Ge at 2.49 Å and 8 La (2 at 3.08, 4 at 3.22 and 2 at 3.48 Å)"}, "shortest_distances_of_other_pairs_Å": {"Al–Ge": 3.78}, "lowest_mixture_of_other_formulas": [{"formula": "La3Al", "space_group": "P6_3/mmc", "share_of_atoms": 0.444, "formation_energy_eV_per_atom": -0.259, "structure_is_from": "the Materials Project"}, {"formula": "La4Ge3", "space_group": "I-43d", "share_of_atoms": 0.432, "formation_energy_eV_per_atom": -0.974, "structure_is_by_analogy": true}, {"formula": "La7Ge3", "space_group": "P6_3mc", "share_of_atoms": 0.123, "formation_energy_eV_per_atom": -0.696, "structure_is_from": "Alexandria"}], "energy_above_that_mixture_meV_per_atom": 59}, "structure": {"cell": {"a": 10.027, "b": 10.543, "c": 10.639}, "sites": [["La", "8l", 0, 0.1974, 0.2532], ["La", "8m", 0.2902, 0, 0.3284], ["La", "8n", 0.2688, 0.1767, 0], ["Al", "2a", 0, 0, 0], ["Al", "2c", 0.5, 0.5, 0], ["Ge", "4g", 0, 0.3587, 0], ["Ge", "4j", 0.5, 0, 0.117]], "relaxed_in": "r²SCAN", "before_relaxation": {"source": "a calculated one from the Alexandria database", "space_group": "Immm", "cell": {"a": 10.051, "b": 10.437, "c": 10.643}, "sites": [["La", "8l", 0, 0.198, 0.2523], ["La", "8m", 0.29, 0, 0.3279], ["La", "8n", 0.2687, 0.1774, 0], ["Al", "2a", 0, 0, 0], ["Al", "2c", 0.5, 0.5, 0], ["Ge", "4g", 0, 0.3591, 0], ["Ge", "4j", 0.5, 0, 0.1185]]}}, "notes_on_the_results": {"notes": ["The magnetic order is undecided, since the lowest states are too close to rank with confidence. DFT often gives a metal weak moments that the real one lacks, so this one's may not be real."]}, "run_times": {"relaxation_and_ground_state": ["The learned potential PET-MAD, first guess at the structure, which DFT may not use (18 atoms): 11 s on 4 vCPUs (Intel Xeon).", "r²SCAN single point, 2 runs (18 atoms): 32 s (72 k-points, light settings) and 61 s (16 k-points, spin-polarised) on 4 vCPUs (Intel Xeon).", "r²SCAN single point, 11 runs: from 13 s (18 atoms, 72 k-points, spin-polarised, light settings) to 2.5 min (18 atoms, 192 k-points, spin-polarised) on 16 vCPUs, summing to 8.1 min.", "r²SCAN relaxation, 3 runs (18 atoms): from 19 s (72 k-points, 5 steps) to 92 s (72 k-points, spin-polarised, 8 steps) on 16 vCPUs (AMD EPYC), summing to 2.3 min.", "r²SCAN single point with band energies (18 atoms, 192 k-points, bands at 107 k-points, spin-polarised): 1.8 min on 16 vCPUs (AMD EPYC).", "Together these used 3.4 vCPU-hours."]}}